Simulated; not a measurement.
{"formula": "GeSe2", "space_group": "I-42d", "property": "Seebeck coefficient against doping and temperature", "of": {"carriers": "electrons"}, "method": {"name": "Boltzmann equation at a constant relaxation time, on r²SCAN's bands with spin–orbit coupling and without rVV10", "program": "The DFT code and BoltzTraP2 26.3.1", "known_error": "In our only tests with gaps over 1 eV in r²SCAN, on three oxides and TiCoSb, whose gaps reach 2.2 eV, it fell short of all 14 measured coefficients, typically by a third."}, "notes": ["BoltzTraP2 interpolated the bands from 174 k-points that symmetry leaves distinct, and misses further points near the edges by about 1 meV.", "Each mass is that of one parabolic band with as many electrons and the same conductivity or Seebeck coefficient.", "The values without an axis are for grains of all orientations side by side.", "While one sign of carrier conducts, the coefficient depends on how the relaxation time changes with energy, and not on its length. The second set of values has scattering in proportion to the density of states, which in doped crystals missed measurements by more, nearly always falling short, and sometimes had the wrong sign.", "Doping only moves the Fermi level in the static crystal's bands, which is crude at 10²¹ per cm³. Phonon drag and polarons are left out, and whether the crystal can be so doped or so heated isn't calculated.", "The remaining notes are on the crystal's structure and ground state.", "The gap in r²SCAN+rVV10 is typically 20 to 30% too narrow, by our tests."], "caution": "Some of these results are doubtful; see the notes after them.", "values": {"net_doping_per_cm3": [1e+18, 1e+19, 1e+20, 1e+21], "seebeck_coefficient_microvolt_per_K": {"300 K": [-502, -305, -128, -40], "600 K": [-594, -397, -208, -86], "900 K": [-663, -465, -273, -128]}, "seebeck_coefficient_with_scattering_by_density_of_states_microvolt_per_K": {"300 K": [-453, -258, -88, 10], "600 K": [-536, -338, -150, -2], "900 K": [-587, -389, -196, -29]}, "seebeck_coefficient_by_axis_microvolt_per_K": {"a": {"300 K": [-499, -303, -128, -43], "600 K": [-595, -398, -210, -93], "900 K": [-667, -469, -278, -137]}, "c": {"300 K": [-505, -308, -129, -36], "600 K": [-594, -396, -206, -76], "900 K": [-656, -458, -266, -114]}}, "conductivity_over_relaxation_time_1e18_per_ohm_m_s": {"300 K": [0.041, 0.41, 4.0, 29], "600 K": [0.038, 0.38, 3.7, 27], "900 K": [0.033, 0.33, 3.2, 24]}, "conductivity_over_relaxation_time_by_axis_1e18_per_ohm_m_s": {"a": {"300 K": [0.037, 0.37, 3.6, 27], "600 K": [0.034, 0.34, 3.3, 25], "900 K": [0.03, 0.3, 2.9, 23]}, "c": {"300 K": [0.048, 0.49, 4.8, 34], "600 K": [0.046, 0.45, 4.4, 31], "900 K": [0.039, 0.39, 3.7, 27]}}, "undoped_seebeck_coefficient_microvolt_per_K": {"900 K": -314}, "undoped_seebeck_coefficient_with_scattering_by_density_of_states_microvolt_per_K": {"900 K": -475}, "undoped_seebeck_coefficient_by_axis_microvolt_per_K": {"a": {"900 K": -246}, "c": {"900 K": -430}}, "undoped_conductivity_over_relaxation_time_1e18_per_ohm_m_s": {"900 K": 0.00014}, "undoped_conductivity_over_relaxation_time_by_axis_1e18_per_ohm_m_s": {"a": {"900 K": 0.00013}, "c": {"900 K": 0.00015}}, "undoped_carriers_of_each_sign_per_cm3": {"900 K": 2800000000000000.0}, "fermi_level_above_the_conduction_band_bottom_eV": {"300 K": [-0.09, -0.02, 0.06, 0.28], "600 K": [-0.23, -0.11, 0.03, 0.26], "900 K": [-0.4, -0.22, -0.03, 0.22]}, "conductivity_mass_in_electron_masses": {"300 K": [0.69, 0.69, 0.7, 0.96], "600 K": [0.74, 0.74, 0.77, 1.0], "900 K": [0.86, 0.86, 0.89, 1.2]}, "seebeck_mass_in_electron_masses": {"300 K": [1.1, 1.1, 1.1, 1.3], "600 K": [1.1, 1.1, 1.1, 1.5], "900 K": [1.2, 1.2, 1.3, 1.6]}, "highest_power_factor_over_relaxation_time_1e10_W_per_m_K2_s": {"300 K": 6.6, "600 K": 20, "900 K": 40}, "doping_at_that_power_factor_per_cm3": {"300 K": 9e+19, "600 K": 1e+21, "900 K": 1e+21}, "seebeck_coefficient_at_that_power_factor_microvolt_per_K": {"300 K": -134, "600 K": -86, "900 K": -128}, "with_a_coefficient_of_at_least_100_microvolt_per_K": {"highest_power_factor_over_relaxation_time_1e10_W_per_m_K2_s": {"600 K": 19}, "doping_at_that_power_factor_per_cm3": {"600 K": 6e+20}, "seebeck_coefficient_at_that_power_factor_microvolt_per_K": {"600 K": -100}}, "gap_of_these_bands_eV": 1.76}, "structure": {"cell": {"a": 5.798, "c": 9.629}, "sites": [["Ge", "4a", 0, 0, 0], ["Se", "8d", 0.2474, 0.25, 0.125]], "relaxed_in": "r²SCAN+rVV10", "starting_structure": "a calculated one from the Materials Project"}, "ground_state": {"method": "r²SCAN+rVV10", "program": "dft", "energy_above_hull_meV_per_atom": 0, "magnetic_order": "none"}, "notes_on_the_results": {"notes": ["The bands have a gap of 1.76 eV, against a gap of 1.82 eV without spin–orbit coupling.", "Within 0.3 eV of their bottom, the conduction bands have minima at the zone-boundary point k = (0, 0, 1) (one valley, shared by 2 bands) and at the zone-boundary point k = (0.5, 0.5, 0) (2 valleys, with one spin, 0.29 eV higher). Here k is in the reciprocal axes of the conventional cell. Valleys with a barrier of under 15 meV between them count as one. Where the coupling parts the spins, a valley that is named for a point may lie beside it.", "The undoped values hang on the gap, and the coefficient above all on the assumption that electrons and holes have the same relaxation time. At 900 K they hold only for a perfect crystal, since a real one's defects can outnumber so few carriers. At 900 K the coefficient can be tens of μV/K off, since the sums count no state over 18 kT from the Fermi level. At 300 and 600 K the gap is too wide for the sums to give them.", "The highest power factor is sought among the dopings of 10¹⁷ to 10²¹ per cm³ that give the coefficient the carriers' own sign, and leave the Fermi level within 0.5 eV of the gap. At 600 and 900 K it is still rising at one of those limits. At 600 K its coefficient is under 100 μV/K in size, so the carriers' own conduction of heat would leave a poor thermoelectric."]}, "run_times": {"this_property": ["r²SCAN single point, 2 runs (6 atoms): 6 s (75 k-points) and 13 s (245 k-points) on 4 vCPUs (AMD EPYC).", "r²SCAN single point with band energies, 2 runs (6 atoms, 75 k-points): 10 s (bands at 29 k-points) and 15 s (bands at 60 k-points) on 4 vCPUs (AMD EPYC).", "r²SCAN+SOC single point with band energies, 3 runs (6 atoms, 75 k-points): from 10 s (bands at 30 k-points) to 25 s (bands at 115 k-points) on 16 vCPUs (AMD EPYC), summing to 52 s.", "BoltzTraP2, band interpolation and Boltzmann transport (6 atoms, 14 bands, 174 irreducible k-points): 7 s on 4 vCPUs (Intel Xeon).", "BoltzTraP2, band interpolation and search for valleys (6 atoms, 14 bands, 174 irreducible k-points): 3 s on 4 vCPUs (Intel Xeon).", "Together these used 17 vCPU-minutes."]}}